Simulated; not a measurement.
{"formula": "Ba7Pd(BO3)6", "space_group": "R-3", "property": "band gap under pressure", "method": {"name": "r²SCAN, from cells of slightly less and more volume with the shape and atoms relaxed, at 0 K", "program": "dft", "known_error": "In our tests of r²SCAN on nine mostly stiff crystals without moments, the gap's dE/d ln V was on average 1.0 eV from the measured one and its dE/dP 7 meV per GPa, though a soft crystal's error per GPa can be many times that."}, "notes": ["The remaining notes are on the crystal's structure and ground state.", "In our tests on compounds of Rh, Ir, Pd, Pt or Au with oxygen or a halogen, the gap in r²SCAN was typically 30 to 50% narrower than HSE06's, which may itself be too wide."], "structure": {"cell": {"a": 13.068, "c": 9.537}, "sites": [["Ba", "3a", 0, 0, 0], ["Ba", "18f", 0.0365, 0.4678, 0.2994], ["Pd", "3b", 0, 0, 0.5], ["B", "18f", 0.057, 0.1881, 0.2545], ["O", "18f", 0.0096, 0.254, 0.2056], ["O", "18f", 0.0278, 0.1485, 0.3949], ["O", "18f", 0.0345, 0.866, 0.179]], "relaxed_in": "r²SCAN", "starting_structure": "a guess, made by putting other elements into another crystal's structure, and relaxing or resizing it with learned potentials"}, "values": {"gap_slope_with_pressure_meV_per_GPa": 31.7, "gap_slope_with_log_volume_eV": -2.18, "least_direct_gap_slope_with_log_volume_eV": -2.17, "hydrostatic_bulk_modulus_GPa": 68.6}, "ground_state": {"method": "r²SCAN", "program": "dft", "energy_above_hull_meV_per_atom": 0, "band_gap_eV": 1.97, "magnetic_order": "none"}, "notes_on_the_results": {"notes": ["With 2% less and more volume (steps of 0.02 in ln V), and the shape and atoms relaxed, the pressure changes by +1.44 and −1.31 GPa, which is a bulk modulus of 68.6 GPa. Each 1% of volume changes a by 0.45% and c by 0.10%.", "The r²SCAN gap changes by +44 meV when squeezed and by −43 meV when stretched, so dE/d ln V is −2.18 eV and dE/dP is 31.7 meV per GPa.", "The gap stays direct, so the least direct gap has nearly the same slope."]}, "run_times": {"this_property": ["r²SCAN relaxation in a fixed cell, 5 runs (32 atoms, 100 k-points): from 7 s (1 step) to 33 s (7 steps) on 16 vCPUs (AMD EPYC), summing to 1.9 min.", "r²SCAN single point with band energies, 3 runs (32 atoms, 3×3×3 k-mesh, bands at 32 k-points): 7 to 13 s each on 16 vCPUs (AMD EPYC), summing to 31 s.", "Together these used 39 vCPU-minutes."]}}